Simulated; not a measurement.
{"formula": "Y4AsP2", "space_group": "Cmcm", "property": "Bader charges", "method": {"name": "r²SCAN, with Bader's analysis of the density", "program": "our DFT code", "known_error": "In our tests on over 100 crystals, our DFT code's and VASP's mean charges of an element differed by 0.01 e in the median, and by about 0.3 e at most, in perchlorates, where our DFT code's match a calculation with all the electrons."}, "notes": ["Sites are numbered by element in the order of the structure's list, and are given only where an element's atoms differ by 0.05 e or more.", "A Bader charge is not an oxidation state: in a salt it's usually smaller, and in an alloy it also counts how the atoms share the space.", "Our own script averages the atoms' charges, and gives any maximum of the density on a bond between two like atoms of a non-metal or metalloid to those atoms.", "Electrons between the atoms, as in an electride, count as an atom's unless the density has a maximum there."], "caution": "The crystal's structure or ground state is in some doubt; see the notes after the results.", "structure": {"cell": {"a": 3.993, "b": 13.065, "c": 13.231}, "sites": [["Y", "4a", 0, 0, 0], ["Y", "4c", 0, 0.4516, 0.25], ["Y", "8f", 0, 0.27, 0.6197], ["As", "4c", 0, 0.1087, 0.25], ["P", "8f", 0, 0.365, 0.0629]], "relaxed_in": "r²SCAN", "starting_structure": "a calculated one from the Alexandria database"}, "values": {"mean_charges_e": {"Y": 1.59, "As": -2.03, "P": -2.16}, "charges_of_unlike_sites_e": {"Y1": 1.72, "Y2": 1.6, "Y3": 1.52}, "mean_basin_volumes_Å3": {"Y": 17.9, "As": 37.3, "P": 31.8}}, "ground_state": {"method": "r²SCAN", "program": "our DFT code", "energy_above_hull_meV_per_atom": 36, "magnetic_order": "antiferromagnetic"}, "notes_on_the_results": {"notes": ["The remaining notes are on the crystal's structure and ground state.", "Only some starts reach its moments, and DFT often gives such a metal moments that the real one lacks, so this one's may not be real."]}, "run_times": {"this_property": ["Our DFT code, r²SCAN single point with Bader charges, 2 runs (28 atoms, 162 k-points, spin-polarised): 92 s to 2.4 min each on 16 vCPUs (AMD EPYC)."]}}